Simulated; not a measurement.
{"formula": "Sr2GaGe", "space_group": "P2_1/m", "property": "plasma frequency and Fermi velocity", "method": {"name": "r²SCAN", "program": "The DFT code and BoltzTraP2 26.3.1", "known_error": "In our tests on 28 metals, its plasma frequencies missed the measured ones by 13% in the median and were mostly too high, most of all in the magnets Fe and FeSn, at 1.7 and 2.6 times the measured."}, "notes": ["BoltzTraP2 interpolated the bands from 670 irreducible k-points. The sums over the Fermi surface are at 300 K, without spin–orbit coupling. The plasma frequency is Drude's, unscreened. All electrons are taken to have one mean free path λ, which isn't calculated. Correlations that make electrons heavier are left out."], "values": {"plasma_frequency_eV": 2.11, "rms_fermi_velocity_1e5_m_per_s": 3.21, "resistivity_times_mean_free_path_1e-16_ohm_m2": 38.1, "lowest_plasma_frequency_eV": 1.16, "highest_plasma_frequency_eV": 2.67, "resistivity_times_mean_free_path_along_best_axis_1e-16_ohm_m2": 24.8, "resistivity_times_mean_free_path_along_worst_axis_1e-16_ohm_m2": 108}, "structure": {"cell": {"a": 6.348, "b": 4.274, "c": 9.238, "beta": 107.62}, "sites": [["Sr", "2e", 0.2062, 0.25, 0.4289], ["Sr", "2e", 0.7119, 0.25, 0.9319], ["Ga", "2e", 0.65, 0.25, 0.2824], ["Ge", "2e", 0.1532, 0.25, 0.783]], "relaxed_in": "r²SCAN", "starting_structure": "a calculated one from the Alexandria database"}, "ground_state": {"method": "r²SCAN", "program": "dft", "energy_above_hull_meV_per_atom": 26, "magnetic_order": "none"}, "notes_on_the_results": {"notes": ["The plasma frequency is 2.67 eV at 20° from the normal to the ab plane, 2.20 along b and 1.16 at 20° from a, with a root mean square of 2.11. On their own k-mesh, these sums have 0.49 states per eV and atom at the Fermi level.", "The resistivity times λ is 24.8 × 10⁻¹⁶ Ω m² along [101], 34.2 along b and 108 at 20° from a, with a harmonic mean of 38.1.", "The remaining notes are on the crystal's structure and ground state.", "Another structure of this formula, one built by analogy with a form of Sr₂GaSi, in space group Amm2, lies 11 meV per atom below the crystal."]}, "run_times": {"this_property": ["r²SCAN single point with band energies, 5 runs (8 atoms, 200 k-points): from 10 s (bands at 320 k-points) to 27 s (bands at 670 k-points) on 16 vCPUs, summing to 82 s.", "BoltzTraP2, band interpolation and Boltzmann transport, 3 runs (8 atoms, 4 bands): from 3 s (95 irreducible k-points) to 4 s (670 irreducible k-points) on 4 vCPUs (AMD EPYC), summing to 10 s.", "Together these used 23 vCPU-minutes."]}}